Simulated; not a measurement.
{"formula": "AgGaS2", "space_group": "I-42d", "property": "an insulator's band gap by Slater's half-occupation idea, a semilocal stand-in for GW", "method": {"name": "the DFT-1/2 method, starting from the crystal as relaxed in r²SCAN", "program": "VASP 6.6.1; Quantum ESPRESSO 7.5 for the free atoms' tabulated potentials", "run_in": "PBEsol-1/2", "in_general": "Ferreira, Marques and Teles's method (2008) adds to PBEsol the change in an atom's potential on losing half an electron, cut off to give the widest gap. It is self-consistent, without spin–orbit coupling. Against Tran and Blaha's measured gaps (2017), ours average 0.3 eV too wide for 32 semiconductors (at worst 1.0), and too narrow for five wide-gap oxides (0.5), seven wide-gap halides (1.0), and copper(I) oxide and halides (0.9). Quantum ESPRESSO's atomic code gives that change in the potential, and VASP the levels. Our own scripts trim the change, add it to the PAW data, choose the shells and radii, and find the band edges.", "caveats": ["Its base functional and its rule for d shells were kept here partly because the alternatives overshot measured gaps further, and this crystal may have been among those compared."]}, "values": {"band_gap_in_PBEsol-1/2_in_eV": 2.43, "excess_of_the_least_direct_gap_over_the_band_gap_in_PBEsol-1/2_in_eV": 0}, "structure": {"cell": {"a": 5.758, "c": 10.384}, "sites": [["Ag", "4a", 0, 0, 0], ["Ga", "4b", 0, 0, 0.5], ["S", "8d", 0.2894, 0.25, 0.125]], "relaxed_in": "r²SCAN", "starting_structure": "a measured one from the Crystallography Open Database"}, "notes_on_the_results": {"notes": ["Band gap in PBEsol-1/2, by VASP, on the structure that r²SCAN gave: 2.43 eV, direct, at Γ.", "In plain PBEsol, the valence top's projection on the atoms' orbitals is 56% S p and 39% Ag d. Half an electron was taken from each of S 3p and Ag 4d.", "The radii were scanned on a coarser k-mesh, where plain PBEsol gives a gap of 0.97 eV. With S 3p's potential cut off at 1.57, 1.84 and 2.15 Å, the gap is 2.27, 2.43 and 2.27 eV, against 1.37 without it, so 1.84 Å was taken. With Ag 4d's potential cut off at 1.10, 1.28 and 1.50 Å, the gap is 2.37, 2.43 and 2.37 eV, against 1.65 without it, so 1.29 Å was taken, at the peak of a curve through those.", "With the correction, the projection is 56% S p and 40% Ag d at the valence top, and 43% Ga s and 37% S s at the conduction bottom.", "Band gap in r²SCAN itself, by our DFT code in the ground state: 1.57 eV, direct, at Γ."]}, "run_times": {"this_calculation": ["VASP, PBEsol-1/2 ground state and band-edge search, with the coarser runs that choose the correction (8 atoms, 75 k-points): 3.5 min on 16 vCPUs (AMD EPYC)."]}}